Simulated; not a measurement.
{"formula": "Mg3CuAg4", "space_group": "I4/mmm", "property": "Bader charges", "method": {"name": "r²SCAN, with Bader's analysis of the density", "program": "our DFT code", "known_error": "In our tests on over 100 crystals, our DFT code's and VASP's mean charges of an element differed by 0.01 e in the median, and by about 0.3 e at most, in perchlorates, where our DFT code's match a calculation with all the electrons."}, "notes": ["A Bader charge is not an oxidation state: in a salt it's usually smaller, and in an alloy it also counts how the atoms share the space.", "Our own script averages the atoms' charges, and gives any maximum of the density on a bond between two like atoms of a non-metal or metalloid to those atoms.", "Electrons between the atoms, as in an electride, count as an atom's unless the density has a maximum there."], "structure": {"cell": {"a": 4.593, "c": 12.858}, "sites": [["Mg", "2a", 0, 0, 0], ["Mg", "4e", 0, 0, 0.2557], ["Cu", "2b", 0, 0, 0.5], ["Ag", "8g", 0, 0.5, 0.1192]], "relaxed_in": "r²SCAN", "starting_structure": "a calculated one from the Alexandria database"}, "values": {"mean_charges_e": {"Mg": 1.56, "Cu": -0.09, "Ag": -1.15}, "mean_basin_volumes_Å3": {"Mg": 6.1, "Cu": 14.8, "Ag": 25.6}}, "ground_state": {"method": "r²SCAN", "program": "our DFT code", "energy_above_hull_meV_per_atom": 48, "magnetic_order": "none"}, "run_times": {"this_property": ["Our DFT code, r²SCAN single point with Bader charges (8 atoms, 800 k-points): 21 s on 4 vCPUs (AMD EPYC)."]}}